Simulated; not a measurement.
{"formula": "Sc3VO", "space_group": "P4/mmm", "property": "magnetic ground state among collinear orders", "method": {"name": "r²SCAN", "program": "dft", "known_error": "On metals of V to Ni other than oxides and halides in our tests, it told rightly whether a magnet has a net moment or is an antiferromagnet in 82 of 96, made strong magnets' net moments 14% too large on average, and gave moments to 13 of 22 that have no magnetic order. Its competing phases and elements may have used one too. Put on one zero, their energies agreed within 0.13 meV per atom in nine of ten, but about one magnetic run in fifty ended in another state."}, "notes": ["The moments are spins alone, and a site's is that within a sphere whose radius is about 0.4 of its atom's shortest bond.", "r²SCAN can give a metal moments that are too large, or that the real one lacks, and can choose the wrong order."], "caution": "Some of these results are doubtful; see the notes after them.", "structure": {"cell": {"a": 4.579, "c": 4.189}, "sites": [["Sc", "1a", 0, 0, 0], ["Sc", "2e", 0, 0.5, 0.5], ["V", "1c", 0.5, 0.5, 0], ["O", "1b", 0, 0, 0.5]], "relaxed_in": "r²SCAN", "starting_structure": "a calculated one from the Alexandria database"}, "values": {"magnetic_order": "antiferromagnetic", "kind_of_order_is_decided_in_this_method": true, "net_moment_μB_per_formula_unit": 0.0, "site_moments_μB": {"V": [2.99, -2.99]}, "list_of_orders": [{"order": "spins opposed in all of the V–V pairs at 4.42 Å and none at 6.25 Å", "energy_meV_per_magnetic_atom": -129}, {"order": "spins opposed in 5/6 of the V–V pairs at 4.42 Å and 1/3 at 6.25 Å", "energy_meV_per_magnetic_atom": -126}, {"order": "spins opposed in 2/3 of the V–V pairs at 4.42 Å and half at 6.25 Å", "energy_meV_per_magnetic_atom": -100}, {"order": "spins opposed in 2/3 of the V–V pairs at 4.42 Å and 2/3 at 6.25 Å", "energy_meV_per_magnetic_atom": -82}, {"order": "the ground state's order (spins opposed in 1/3 of the V–V pairs at 4.42 Å and 2/3 at 6.25 Å)", "energy_meV_per_magnetic_atom": -54}, {"order": "parallel spins", "energy_meV_per_magnetic_atom": 0}]}, "ground_state": {"method": "r²SCAN", "program": "dft", "energy_above_hull_meV_per_atom": 66}, "notes_on_the_results": {"notes": ["By their coarse meshes of k-points, the list's energies can be several meV off.", "The crystal's relaxation began in space group Pm-3m with 5 atoms in the primitive cell, and didn't keep that symmetry.", "Spins are opposed in all of the V–V pairs at 4.19 Å and in none at 4.58 Å. The spins form alternating (001) layers, 4.2 Å apart. In the usual cubic axes of the undistorted crystal, they are (100) layers.", "This is the lowest state found from eight collinear starts. The list's distances and energies, per V, are from rougher runs with fewer k-points, on the structure relaxed from parallel spins. With the two compared states relaxed and with the full k-points, this state lies 189 meV per V below parallel spins. The order that is lowest in the list was relaxed too, and ended clearly higher. The list leaves out the state without moments, which lies at +586.", "This order ends lower than in the list, after a relaxation that strains the crystal by up to 5.3%."]}}